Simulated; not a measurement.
{"formula": "YNiSi", "space_group": "Pnma", "property": "surface energy and work function", "of": {"face": "(1 0 0)", "termination": "Y, with NiSi at 1.24 Å beneath it as cut"}, "method": {"name": "r²SCAN on a slab", "program": "dft", "known_error": "In our r²SCAN tests, work functions were 0.2 eV too low on average and up to 0.7 (37 faces of 16 crystals), and five elements' mean surface energies within 21% of measurement; compounds' are untested."}, "notes": ["The slab has no spin, so any moment that Ni would take up at the face is left out.", "The surface stress is rough: in our test on one face of a metal, it went from 0.8 to 1.9 N/m with the mesh and the thickness.", "The cut parts a slightly buckled plane of atoms, and a face that ends in the whole plane can have very different values.", "The cut breaks 20.3 Y–Ni (3.02 to 3.16 Å), 20.3 Y–Si (2.90 to 3.01 Å), 13.5 Y–Y (3.51 to 3.56 Å) and 6.8 Ni–Si (2.59 Å) bonds per nm², for the two new faces together.", "The slab is bare and stoichiometric. A learned potential (PET-OMat) chose its cut and starting positions, from which r²SCAN relaxed it. A reconstruction may have been missed, and no other thickness was tried.", "The remaining notes are on the crystal's structure and ground state.", "A real form can lie above another if it is made at high pressure or temperature. DFT can also misrank two forms, as r²SCAN puts rutile above anatase, and hcp Co above bcc."], "structure": {"cell": {"a": 6.876, "b": 4.141, "c": 7.149}, "sites": [["Y", "4c", 0.0088, 0.25, 0.2021], ["Ni", "4c", 0.3147, 0.25, 0.9191], ["Si", "4c", 0.1918, 0.25, 0.5881]], "relaxed_in": "r²SCAN", "starting_structure": "a calculated one from the Materials Project", "slab": {"atoms": 24, "thickness_A": 13.8, "surface_cell": {"a": 4.14, "b": 7.15, "gamma": 90.0}}}, "values": {"surface_energy_J_per_m2": 1.74, "work_function_eV": 2.37, "tensile_surface_stress_averaged_over_directions_N_per_m": 1.7, "outer_atoms_move_out_from_slab_middle_A": {"Y": -0.21}}, "ground_state": {"method": "r²SCAN", "program": "dft", "energy_above_hull_meV_per_atom": 9, "magnetic_order": "none"}, "notes_on_the_results": {"notes": ["The remaining notes are on the crystal's structure and ground state.", "The crystal lies 9 meV per atom above another structure of this formula, one built by analogy with a form of CeNiSi, in space group I4_1md."]}, "run_times": {"this_property": ["The learned potential PET-OMat, first guess at the structure, which DFT may not use (12 atoms): 13 s on 4 vCPUs (AMD EPYC).", "The learned potential PET-OMat, screening and relaxations of candidate slabs, 3 runs (at most 112 atoms): from 47 s (1 face) to 4.1 min (14 faces) on 16 vCPUs (AMD EPYC), summing to 5.7 min.", "r²SCAN relaxation in a fixed cell, 3 runs (cell with vacuum): from 31 s (24 atoms, 54 k-points, 5 steps) to 74 s (24 atoms, 54 k-points, 8 steps) on 16 vCPUs (AMD EPYC), summing to 2.5 min.", "r²SCAN single point, 6 runs: from 16 s (12 atoms, 1,120 k-points) to 67 s (24 atoms, 112 k-points, cell with vacuum) on 16 vCPUs (AMD EPYC), summing to 3.2 min.", "Together these used 3.1 vCPU-hours.", "These runs were for 3 cuts of its faces together."]}}